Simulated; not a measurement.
{"formula": "Na2SnHBr5", "space_group": "Cmc2_1", "property": "Mössbauer parameters", "of": {"nucleus": "119Sn"}, "method": {"name": "r²SCAN+rVV10", "program": "dft", "known_error": "In our tests its isomer shifts missed 27 measured ones by 0.12 mm/s on average, and its splittings were typically a quarter off, and too large for tin(II)."}, "notes": ["The parameters are for atoms at rest. Velocities are for the γ ray of 23.87 keV. The splitting has the sign of eQVzz, for the excited level's tabulated quadrupole moment Q of −132 mb (Stone, IAEA, INDC(NDS)-0833, 2021).", "The isomer shift is against CaSnO₃ or SnO₂, from the density at the nucleus by a straight line that is fitted to the measured shifts of 27 sites. How well it ranks similar crystals hasn't been tested.", "Spin–orbit coupling is left out, which can move the gradients at and beside Sn. In our tests it moved some heavy elements' by next to nothing, and Bi's in Bi₂Se₃ by over half.", "The remaining notes are on the crystal's structure and ground state.", "The gap of a halide in r²SCAN+rVV10 is typically 25 to 35% too narrow, by our tests."], "caution": "The crystal's structure or ground state is in some doubt; see the notes after the results.", "values": {"sites": {"Sn": {"isomer_shift_mm_per_s": 4.18, "quadrupole_splitting_mm_per_s": 0.69, "Vzz_1e21_V_per_m2": -8.28, "asymmetry": 0.01, "Vzz_axis": "towards a neighbouring Br"}}}, "structure": {"cell": {"a": 4.15, "b": 18.629, "c": 12.51}, "sites": [["Na", "4a", 0, 0.1461, 0], ["Na", "4a", 0, 0.121, 0.3251], ["Sn", "4a", 0, 0.1747, 0.6679], ["H", "4a", 0, 0.4877, 0.0452], ["Br", "4a", 0, 0.0278, 0.6868], ["Br", "4a", 0, 0.3055, 0.3351], ["Br", "4a", 0, 0.3466, 0.6655], ["Br", "4a", 0, 0.3201, 0.9938], ["Br", "4a", 0, 0.488, 0.4355]], "relaxed_in": "r²SCAN+rVV10", "starting_structure": "a calculated one from the Alexandria database"}, "ground_state": {"method": "r²SCAN+rVV10", "program": "dft", "energy_above_hull_meV_per_atom": 75, "magnetic_order": "none"}, "notes_on_the_results": {"notes": ["By Löwdin's projections, Sn's valence shell holds 1.96 s and 1.48 p electrons, of which the p orbital along the axis of Vzz holds 0.53 electrons, and the two across it 0.47 each on average. These counts move charge from anions to cations, so they compare only between sites with like neighbours, and to about 0.03 electron. In our tests an imbalance of under 0.2 electron followed the gradient poorly. In a few test crystals an s electron was worth about +3.6 mm/s of shift, and a p electron −0.4.", "The remaining notes are on the crystal's structure and ground state.", "The crystal's relaxation moved far from the starting structure.", "The crystal's strongest bonds, judged by their lengths, formed layers before its relaxation, and now form a three-dimensional network."]}, "run_times": {"this_property": ["r²SCAN+rVV10 single point with electric field gradients (18 atoms, 80 k-points): 17 s on 16 vCPUs (Intel Xeon).", "r²SCAN+rVV10 single point (18 atoms, 80 k-points): 11 s on 16 vCPUs (AMD EPYC).", "Together these used 7.5 vCPU-minutes."]}}